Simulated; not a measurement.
{"formula": "C4H16Mo4N2O14", "space_group": "P-1", "property": "orbital make-up of the electronic states", "method": {"name": "r²SCAN+U+rVV10 (U = 2.7 eV on Mo), with Löwdin's projections of the states", "program": "our DFT code", "known_error": "In our tests on eleven compounds of Cr to Ni, VASP's U, which acts on other orbitals than our DFT code's, gave the d states 1 to 9 points more of the valence edge, in one made the lowest empty state another band's, and moved the d states' centre up by up to 0.4 eV and the anion's p down by up to 0.6 in the five where those were compared, while another choice of orbitals often changes a share by 10 to 60% of itself."}, "notes": ["Our DFT code projects the states on free atoms' orbitals, made orthogonal by Löwdin's method, and our own script averages over energy, so counts and shares are approximate.", "A shell's centre is the mean energy of the middle 80% of its filled states, over all its element's atoms, and its marks are the means around their 10% and 90% points. Its count includes its share of the bonds, so a formally empty shell has one too.", "What a shell has below the lowest energy that is counted, as in the 2s bands of N, O and F, is left out, so its count can be short.", "Energies are from the valence-band top, and states are counted down to −12 eV. A shell may have gaps between its marks, so its centre is a mean and needn't be a level. Weight in a distant band can pull a mark far out, and the centre too.", "The U lowers the filled states of the shell that it acts on and raises the empty ones, so these figures depend on its size.", "The shares of the highest filled and the lowest empty state are means over any states that are degenerate with them. Those within 0.3 eV can differ, since a flatter band nearby can outweigh that state.", "The rest of the states lies in shells that aren't named, such as most elements' outer s, or in no orbital, as between the atoms. Most metals' empty p shells aren't projected on, so their neighbours' counts and shares take in part of that weight.", "The remaining notes are on the crystal's structure and ground state.", "In our tests on oxides, the gap in r²SCAN with a U missed measured ones by 0.5 eV on average, and was about as often too wide as too narrow."], "structure": {"cell": {"a": 7.683, "b": 10.309, "c": 10.766, "alpha": 79.94, "beta": 70.26, "gamma": 78.54}, "sites": [["N", "2i", 0.0181, 0.0906, 0.3129], ["N", "2i", 0.1979, 0.7602, 0.9001], ["H", "2i", 0.0779, 0.9923, 0.3241], ["H", "2i", 0.0552, 0.1434, 0.9848], ["H", "2i", 0.0596, 0.5961, 0.9232], ["H", "2i", 0.0771, 0.9604, 0.8817], ["H", "2i", 0.072, 0.6393, 0.0735], ["H", "2i", 0.1105, 0.2505, 0.1703], ["H", "2i", 0.0529, 0.139, 0.3756], ["H", "2i", 0.1266, 0.9043, 0.6556], ["H", "2i", 0.2303, 0.0923, 0.1289], ["H", "2i", 0.275, 0.5567, 0.9586], ["H", "2i", 0.2717, 0.7491, 0.8018], ["H", "2i", 0.2527, 0.8196, 0.0585], ["H", "2i", 0.3673, 0.8989, 0.8975], ["H", "2i", 0.3913, 0.9882, 0.6284], ["H", "2i", 0.4494, 0.7294, 0.9469], ["H", "2i", 0.4533, 0.8594, 0.5583], ["Mo", "2i", 0.1333, 0.2484, 0.6308], ["Mo", "2i", 0.2881, 0.5362, 0.6132], ["Mo", "2i", 0.3108, 0.5013, 0.3107], ["Mo", "2i", 0.4964, 0.2274, 0.7318], ["C", "2i", 0.0277, 0.8643, 0.9106], ["C", "2i", 0.0923, 0.1483, 0.1714], ["C", "2i", 0.1475, 0.6282, 0.9693], ["C", "2i", 0.3273, 0.8056, 0.955], ["O", "2i", 0.0376, 0.1534, 0.7766], ["O", "2i", 0.0795, 0.6374, 0.6495], ["O", "2i", 0.0876, 0.6122, 0.3398], ["O", "2i", 0.1184, 0.1687, 0.5092], ["O", "2i", 0.2389, 0.3769, 0.7261], ["O", "2i", 0.2471, 0.4142, 0.4867], ["O", "2i", 0.2854, 0.8636, 0.3221], ["O", "2i", 0.3026, 0.3975, 0.2081], ["O", "2i", 0.3672, 0.8969, 0.6382], ["O", "2i", 0.3824, 0.1414, 0.8775], ["O", "2i", 0.3941, 0.1726, 0.6099], ["O", "2i", 0.4156, 0.5986, 0.697], ["O", "2i", 0.4171, 0.606, 0.4378], ["O", "2i", 0.4469, 0.632, 0.195]], "relaxed_in": "r²SCAN+U+rVV10 (U = 2.7 eV on Mo)", "starting_structure": "a measured one from the Crystallography Open Database"}, "values": {"filled_shells": {"N 2p": {"electrons_per_atom": 3.6, "centre_eV": -6.21, "lower_mark_eV": -9.4, "upper_mark_eV": -2.7}, "H 1s": {"electrons_per_atom": 0.6, "centre_eV": -5.03, "lower_mark_eV": -9.4, "upper_mark_eV": -2.6}, "Mo 4d": {"electrons_per_atom": 3.3, "centre_eV": -3.69, "lower_mark_eV": -5.3, "upper_mark_eV": -2.1}, "C 2p": {"electrons_per_atom": 3.0, "centre_eV": -4.26, "lower_mark_eV": -7.4, "upper_mark_eV": -2.4}, "O 2p": {"electrons_per_atom": 4.8, "centre_eV": -2.13, "lower_mark_eV": -4.8, "upper_mark_eV": -0.4}}, "shares_within_0.3_eV_of_the_valence_band_top_percent": {"O 2p": 97, "Mo 4d": 1, "the rest": 2}, "shares_within_0.3_eV_of_the_conduction_band_bottom_percent": {"Mo 4d": 68, "O 2p": 28, "the rest": 3}, "shares_of_the_highest_filled_state_percent": {"O 2p": 98, "Mo 4d": 1, "the rest": 1}, "shares_of_the_lowest_empty_state_percent": {"Mo 4d": 69, "O 2p": 27, "the rest": 4}}, "ground_state": {"method": "r²SCAN+U+rVV10", "program": "our DFT code", "energy_above_hull_meV_per_atom": 151, "magnetic_order": "none"}, "run_times": {"this_property": ["Our DFT code, r²SCAN+U+rVV10 single point with density of states (80 atoms, 36 k-points, 288-point k-mesh for the density of states): 4.9 min on 16 vCPUs (AMD EPYC)."]}}